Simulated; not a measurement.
{"formula": "TaNiAl", "space_group": "Imma", "property": "optical response and colour of a metal", "method": {"name": "r²SCAN", "program": "dft", "known_error": "In our tests on 21 metals, its reflectance near 633 nm missed the measured one by 4 percentage points in the median, but by 19 to 28 in copper, TiN and AuAl₂, and in an earlier test by 38 in VN."}, "notes": ["The spectrum is that of independent particles, without local fields or spin–orbit coupling. The free electrons' damping isn't calculated, but taken as 0.1 eV. The transitions between bands are smeared by 0.1 eV, and their lifetimes, which would smooth peaks and dips, are left out.", "A reflectance is a flat surface's at normal incidence, and the colour is that of its mirror reflection in daylight. They and ε are means over polarisations. The film is free-standing and has that mean ε, and the sunlight is AM1.5G. The sphere is far smaller than the wavelength, and a value for a range is a mean over photon energy.", "These are the figures of the magnetic order that is given, and can change much with that order. The plasma energy and colour can be far off if the moments are false.", "The lowest plasmon is taken as the first energy at which ε₁ rises through zero with an ε₂ under 2, or under 5 if that zero is sharp. The strongest peak of energy loss can lie far higher. Over 8 eV ε₁ often grazes zero, so the plasmon can be many eV wide, and another zero could have counted. Its energy hasn't been tested against measurement."], "caution": "The crystal's structure or ground state is in some doubt; see the notes after the results.", "values": {"unscreened_plasma_energy_of_free_electrons_eV": 3.28, "least_unscreened_plasma_energy_over_polarisations_eV": 3.11, "polarisation_of_plasmon_and_onset": "none, as they are those of the mean ε", "lowest_plasmon_eV": 20.03, "interband_onset_eV": null, "reflectance_percent": {"450 nm": 49, "550 nm": 54, "633 nm": 57, "650 nm": 58}, "permittivity_at_633_nm": {"ε1": -2.1, "ε2": 22}, "interband_ε2": {"0.5 eV": 76, "0.75 eV": 52, "1 eV": 35, "1.25 eV": 32, "1.5 eV": 29, "2 eV": 21, "3 eV": 14, "5 eV": 8.2}, "plasmonic_quality_−ε1/ε2_at_633_nm": 0.1, "colour_CIELAB": {"L*": 78, "a*": 1, "b*": 5, "C*": 5}, "sunlight_absorbed_by_an_opaque_piece_percent": 42, "daylight_through_a_10_nm_film_percent": 24, "width_of_hyperbolic_range_eV": 0.0, "absorption_of_a_small_sphere_in_water_um2_per_um3": {"400 to 700 nm": 15, "700 to 1350 nm": 4.6}, "mean_interband_ε2_from_800_to_2500_nm": 42}, "structure": {"cell": {"a": 4.861, "b": 4.995, "c": 6.832}, "sites": [["Ta", "4e", 0, 0.25, 0.6254], ["Ni", "4c", 0.25, 0.25, 0.25], ["Al", "4a", 0, 0, 0]], "relaxed_in": "r²SCAN", "starting_structure": "a calculated one from the Alexandria database"}, "ground_state": {"method": "r²SCAN", "program": "dft", "energy_above_hull_meV_per_atom": 0, "magnetic_order": "ferromagnetic", "kind_of_order_is_decided_in_this_method": false}, "notes_on_the_results": {"notes": ["The free electrons' plasma energy is 3.28 eV (3.3 along a, 3.4 along b and 3.1 along c). The mean ε₁ first rises through zero at 1.09 eV, but with an ε₂ of 34 that is too damped to count as a plasmon. The lowest zero that is sharp, or has little loss, is the plasmon at 20.03 eV.", "The mean ε₂ of the transitions between bands is already over 1 at 0.3 eV, the lowest energy that is looked at, so no onset is given. A clear window, in which it stays under 1 just above the plasmon, is looked for only where the plasmon lies under 5 eV.", "At 633 nm, by axis, ε is −5.2 + 21i along a, −3.0 + 18i along b and 1.8 + 26i along c. Depending on the polarisation, it reflects 60% along a, 56% along b and 57% along c, a contrast of 4 points.", "The absorption of a small sphere of it in water has no strong, clear peak between 0.5 and 5 eV, but rises to 58 μm² per μm³ by 5 eV. The sphere's plasmon needs ε₁ near −3.5 and a small ε₂.", "From 5.30 eV to 6.62 eV, ε₁ is negative for one polarisation and positive for another, and that is the widest of several such stretches. But to count as hyperbolic it has to be larger in size than ε₂ in both, and no such range is 0.05 eV wide. Within that stretch it comes nearest at 6.42 eV, where ε is −0.51 + 6.6i along a, 0.29 + 7.1i along b and 0.54 + 6.7i along c.", "The remaining notes are on the crystal's structure and ground state.", "The magnetic order is undecided, since the lowest states are too close to rank with confidence. DFT often gives a metal weak moments that the real one lacks, so this one's may not be real."]}, "run_times": {"this_property": ["r²SCAN single point with independent-particle optics (6 atoms, 10×10×10 k-mesh, 83 bands, k·p interpolation between the k-points, spin-polarised): 1.8 min on 4 vCPUs (AMD EPYC)."]}}